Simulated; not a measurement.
{"formula": "Sc2Pt4InGe", "space_group": "Amm2", "property": "electric field gradients and quadrupole couplings", "method": {"name": "r²SCAN", "program": "dft", "known_error": "These runs use's own PAW data, which differ from the ground state's."}, "notes": ["The gradients are for atoms at rest. Vzz is the tensor's principal value of largest size. A coupling is the size of eQVzz/h, for the isotope's tabulated quadrupole moment Q (Stone, IAEA, INDC(NDS)-0833, 2021). A site's number counts its element's sites in the structure's order.", "Spin–orbit coupling is left out, which can move the gradients at and beside Pt and In. In our tests it moved some heavy elements' by next to nothing, and Bi's in Bi₂Se₃ by over half."], "caution": "Some of these results are doubtful; see the notes after them.", "values": {"sites": {"Sc1": {"Vzz_1e21_V_per_m2": 2.43, "asymmetry": 0.15, "isotope": "45Sc", "quadrupole_coupling_size_MHz": 12.9, "highest_NQR_line_MHz": 2.76}, "Sc2": {"Vzz_1e21_V_per_m2": 3.19, "asymmetry": 0.23, "isotope": "45Sc", "quadrupole_coupling_size_MHz": 17.0, "highest_NQR_line_MHz": 3.61}, "Pt1": {"Vzz_1e21_V_per_m2": 20.4, "asymmetry": 0.71, "Vzz_axis": "along b"}, "Pt2": {"Vzz_1e21_V_per_m2": -24.5, "asymmetry": 0.83, "Vzz_axis": "at 48° to its shortest bond (to Ge)"}, "In": {"Vzz_1e21_V_per_m2": 10.0, "asymmetry": 0.41, "isotope": "115In", "quadrupole_coupling_size_MHz": 187, "highest_NQR_line_MHz": 30.8}, "Ge": {"Vzz_1e21_V_per_m2": 6.7, "asymmetry": 0.65, "isotope": "73Ge", "quadrupole_coupling_size_MHz": 31.8, "highest_NQR_line_MHz": 5.11}}}, "structure": {"cell": {"a": 7.279, "b": 3.449, "c": 11.194}, "sites": [["Sc", "2a", 0, 0, 0], ["Sc", "2b", 0.5, 0, 0.0556], ["Pt", "4c", 0.2134, 0, 0.6452], ["Pt", "4c", 0.3079, 0, 0.4027], ["In", "2a", 0, 0, 0.2731], ["Ge", "2b", 0.5, 0, 0.7812]], "relaxed_in": "r²SCAN", "starting_structure": "a guess, made by putting other elements into a known structure and scaling its cell"}, "ground_state": {"method": "r²SCAN", "program": "dft", "energy_above_hull_meV_per_atom": 77, "magnetic_order": "none"}, "notes_on_the_results": {"notes": ["By Löwdin's projections in the DFT code, Pt1's d orbitals hold 9.05 electrons, and dxy + dx²−y² − (dxz + dyz)/2 − dz² is −0.07, with z along the axis of Vzz; Pt2's d orbitals hold 9.02 electrons, and dxy + dx²−y² − (dxz + dyz)/2 − dz² is +0.08, with z along the axis of Vzz. These counts move charge from anions to cations, so they compare only between sites with like neighbours, and to about 0.03 electron. A positive imbalance makes Vzz more positive, but uneven p orbitals, which aren't counted, often outweigh it.", "The gradient at Pt1 and Pt2 is what is left of large parts that cancel.", "At Sc1, Sc2, In and Ge, a coarser mesh of k-points may change the gradient by up to a quarter, or by 0.04 × 10²¹ V/m² where it is small.", "We haven't compared a gradient at Pt1 and Pt2 with measurement, so the known error doesn't cover it.", "Where the asymmetry is near 1, Vzz's sign and axis say little."]}, "run_times": {"this_property": ["r²SCAN single point with electric field gradients (8 atoms, 3,024 k-points): 4.1 min on 4 vCPUs (Intel Xeon).", "r²SCAN single point with electric field gradients on a coarser k-mesh as a check (8 atoms, 1,296 k-points): 2.1 min on 4 vCPUs (Intel Xeon).", "r²SCAN single point (8 atoms, 750 k-points): 69 s on 4 vCPUs (AMD EPYC).", "Together these used 29 vCPU-minutes."]}}